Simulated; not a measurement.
{"formula": "Ag2ZnSnTeS3", "space_group": "Cm", "property": "phonon spectrum", "method": {"name": "harmonic phonons by finite displacements in r²SCAN+rVV10", "program": "The DFT code for the forces and phonopy 4.13 for the dynamical matrices, with our own scripts for the force constants, their interpolation and the sums", "known_error": "In our tests of r²SCAN on insulators without moments, the highest optical frequency at Γ, without any longitudinal shift, was typically 1.3% from the measured one (91 crystals) and the entropy at 298 K 1.2% (62), with nine in ten within about 6 and 4%, but one soft polar mode was 30% too low. Those tests had phonopy's usual interpolation, and not this one, which hasn't been tested against measurement. It's least sure for the softest sound waves, which it can make too stiff or too soft, and so for the displacements, above all in layers, chains or molecules."}, "notes": ["The force constants are from frozen waves at 6 distinct wavevectors, on a superlattice that is at least 11 Å across.", "The LO–TO splitting is from Born charges and ε∞ found by perturbation theory with r²SCAN.", "The optical frequencies at Γ are without the shift of the longitudinal modes.", "The sums over the modes are given whether or not the crystal survives to each temperature, and leave out anharmonicity and thermal expansion.", "An instability between the calculated wavevectors could be missed, as could a weak one to a uniform strain.", "The Debye temperature is that of a Debye spectrum with the same mean frequency, and can lie far from the usual one, which rests on the sound waves.", "Wavevectors q are in the reciprocal axes of the conventional cell.", "The values leave out spin–orbit coupling.", "The remaining notes are on the crystal's structure and ground state.", "r²SCAN+rVV10 puts Cu's and Ag's filled d levels too high, so such a compound's gap is typically 0.6 to 1.1 eV too narrow, and can close."], "values": {"has_imaginary_modes": false, "highest_frequency_cm-1": 351, "optical_frequencies_at_gamma_cm-1": [38, 42, 49, 55, 64, 80, 108, 120, 145, 149, 160, 188, 197, 210, 261, 267, 282, 297, 308, 318, 335], "highest_longitudinal_frequency_at_gamma_cm-1": 351, "frequencies_at_zone_boundary_cm-1": {"q = (1, 0, 0)": [24, 36, 38, 40, 43, 44, 52, 64, 98, 110, 118, 136, 142, 163, 191, 207, 212, 258, 266, 283, 293, 309, 327, 337], "q = (0, 0, 1/2)": [26, 28, 34, 45, 47, 51, 54, 72, 91, 97, 119, 136, 147, 161, 187, 208, 215, 254, 267, 287, 297, 308, 325, 343], "q = (1, 0, 1/2)": [27, 32, 36, 38, 49, 52, 54, 66, 97, 112, 117, 132, 144, 164, 187, 208, 210, 256, 265, 282, 297, 307, 325, 337], "q = (1/2, 1/2, 1/2)": [28, 36, 40, 43, 54, 60, 73, 83, 97, 103, 121, 126, 140, 164, 186, 205, 238, 240, 265, 286, 296, 309, 331, 342], "q = (1/2, 1/2, 0)": [29, 38, 43, 46, 51, 58, 74, 83, 98, 107, 118, 126, 141, 165, 183, 204, 239, 240, 265, 289, 294, 309, 332, 340]}, "dispersion_cm-1": {"(ζ, 0, 0)": {"ζ = 0": [0, 0, 0, 38, 42, 49, 55, 64, 80, 108, 120, 145, 149, 165, 189, 197, 219, 261, 267, 283, 303, 308, 327, 338], "ζ = 1/4*": [16, 19, 42, 42, 46, 49, 60, 62, 80, 107, 120, 143, 145, 165, 187, 200, 226, 255, 267, 284, 300, 308, 328, 338], "ζ = 1/2*": [23, 29, 38, 46, 47, 57, 61, 71, 95, 105, 119, 134, 143, 164, 184, 205, 239, 240, 267, 284, 295, 309, 329, 338], "ζ = 3/4*": [24, 33, 35, 45, 47, 53, 58, 63, 99, 109, 118, 138, 139, 164, 186, 207, 220, 253, 266, 284, 294, 309, 328, 337], "ζ = 1": [24, 36, 38, 40, 43, 44, 52, 64, 98, 110, 118, 136, 142, 163, 191, 207, 212, 258, 266, 283, 293, 309, 327, 337]}, "(0, ζ, 0)": {"ζ = 0": [0, 0, 0, 38, 42, 49, 55, 64, 80, 108, 124, 145, 149, 161, 188, 201, 210, 261, 279, 282, 297, 318, 331, 335], "ζ = 1/4*": [15, 23, 32, 43, 48, 54, 58, 60, 82, 106, 127, 138, 150, 162, 188, 201, 211, 261, 272, 287, 296, 314, 334, 336], "ζ = 1/2*": [27, 37, 40, 43, 46, 52, 56, 81, 92, 105, 121, 129, 149, 163, 190, 203, 213, 259, 267, 288, 295, 309, 335, 337], "ζ = 3/4*": [31, 33, 39, 41, 47, 51, 61, 63, 98, 111, 121, 126, 147, 163, 191, 206, 212, 258, 266, 285, 294, 308, 331, 337], "ζ = 1": [24, 36, 38, 40, 43, 44, 52, 64, 98, 110, 118, 136, 142, 163, 191, 207, 212, 258, 266, 283, 293, 309, 327, 337]}, "(0, 0, ζ)": {"ζ = 0": [0, 0, 0, 38, 42, 49, 55, 64, 80, 109, 120, 145, 150, 161, 188, 197, 210, 261, 267, 286, 303, 308, 321, 345], "ζ = 1/8*": [10, 11, 26, 39, 43, 47, 55, 62, 79, 109, 119, 145, 148, 160, 188, 199, 211, 260, 267, 287, 302, 308, 322, 344], "ζ = 1/4*": [19, 20, 41, 43, 45, 48, 57, 59, 76, 108, 119, 144, 146, 160, 188, 203, 212, 258, 267, 287, 300, 308, 323, 344], "ζ = 3/8*": [24, 26, 36, 46, 46, 50, 56, 72, 78, 104, 119, 138, 147, 161, 187, 207, 214, 255, 267, 287, 298, 308, 324, 343], "ζ = 1/2": [26, 28, 34, 45, 47, 51, 54, 72, 91, 97, 119, 136, 147, 161, 187, 208, 215, 254, 267, 287, 297, 308, 325, 343]}}, "density_of_states": {"bin_width_cm-1": 20, "percent_of_modes": [0, 11, 16, 6, 5, 5, 8, 4, 4, 4, 6, 3, 4, 4, 8, 4, 7, 2]}, "mean_frequency_cm-1": 160, "mean_frequency_by_element_cm-1": {"Ag": 72, "Zn": 138, "Sn": 138, "Te": 110, "S": 249}, "debye_temperature_of_the_mean_frequency_K": 306, "widest_gap_cm-1": 15, "branch_groups": [{"branches": 13, "range_cm-1": [0, 151], "kinetic_energy_percent": {"Ag": 43, "Te": 17, "Sn": 15, "Zn": 15}}, {"branches": 1, "range_cm-1": [160, 168], "kinetic_energy_percent": {"Zn": 54, "Te": 38}}, {"branches": 10, "range_cm-1": [183, 351], "kinetic_energy_percent": {"S": 77}}], "zero_point_energy_meV_per_atom": 29.7, "vibrational_free_energy_meV_per_atom": {"50 K": 28, "100 K": 22, "200 K": -3, "298 K": -39, "600 K": -190, "1000 K": -450}, "vibrational_entropy_J_per_K_mol_atoms": {"50 K": 7.8, "100 K": 16.8, "200 K": 30.1, "298 K": 39.1, "600 K": 55.9, "1000 K": 68.5}, "isochoric_heat_capacity_J_per_K_mol_atoms": {"50 K": 9.9, "100 K": 16.3, "200 K": 21.7, "298 K": 23.3, "600 K": 24.5, "1000 K": 24.8}, "isochoric_specific_heat_at_298_K_J_per_g_K": 0.299, "mean_on_site_force_constant_N_per_m": {"Ag": 50, "Zn": 94, "Sn": 195, "Te": 114, "S": 130}, "rms_displacement_along_one_axis_at_298_K_Å": {"Ag": 0.183, "Zn": 0.132, "Sn": 0.113, "Te": 0.128, "S": 0.128}, "rms_displacement_along_one_axis_at_0_K_Å": {"Ag": 0.056, "Zn": 0.051, "Sn": 0.041, "Te": 0.042, "S": 0.055}, "rms_displacement_by_axis_at_298_K_Å": {"Ag": {"a": 0.186, "b": 0.202, "c": 0.161}, "Zn": {"a": 0.132, "b": 0.127, "c": 0.137}, "Sn": {"a": 0.113, "b": 0.112, "c": 0.114}, "Te": {"a": 0.12, "b": 0.145, "c": 0.121}, "S": {"a": 0.135, "b": 0.128, "c": 0.125}}}, "structure": {"cell": {"a": 8.11, "b": 7.781, "c": 7.404, "beta": 123.28}, "sites": [["Ag", "4b", 0, 0.2048, 0], ["Zn", "2a", 0.4929, 0, 0.458], ["Sn", "2a", 0.9841, 0, 0.4739], ["Te", "2a", 0.3864, 0, 0.7382], ["S", "2a", 0.8362, 0, 0.6823], ["S", "4b", 0.372, 0.2468, 0.2395]], "relaxed_in": "r²SCAN+rVV10", "starting_structure": "a calculated one from the Open Quantum Materials Database"}, "ground_state": {"method": "r²SCAN+rVV10", "program": "dft", "energy_above_hull_meV_per_atom": 80, "magnetic_order": "none"}, "notes_on_the_results": {"notes": ["For the interpolation, each force constant, apart from the dipoles' part, which is summed by Ewald's method, is shared among its pair's periodic images, with weights that fall as the seventh power of their distance, and the shares are then adjusted to meet Born and Huang's conditions of rotational invariance and zero stress. That leaves the modes at the superlattice's own wavevectors as they were calculated.", "The zone's boundary is listed only where a wave doubles the cell. The softest mode there has 69% of its kinetic energy on Ag and 26% on Te, and moves the atoms mostly along b. Ag moves furthest.", "The dispersion's lines are in the reciprocal axes of the conventional cell, and run from Γ up to the wave that doubles the primitive cell. A point with * is interpolated, which is least sure for the lowest branches, and can make a real mode imaginary, or an imaginary one real. At ζ = 0 the longitudinal modes have their shift for that direction."]}, "run_times": {"this_property": ["r²SCAN+rVV10 single point, 121 runs: from 15 s (8 atoms, 288 k-points) to 43 s (16 atoms, 144 k-points) on 16 vCPUs (AMD EPYC), summing to 58 min.", "r²SCAN DFPT permittivity and Born charges with their ground state (8 atoms, 180 k-points, further k-points of its own for the field's response): 1.8 min on 16 vCPUs (AMD EPYC).", "phonopy, phonon spectrum and thermal properties from given force constants (8 atoms): 3 s on 4 vCPUs (Intel Xeon).", "phonopy, phonon spectrum and thermal properties from given force constants (8 atoms): 11 s on 1 vCPU (Intel Xeon).", "phonopy, phonon density of states from given force constants (8 atoms): 5 s on 1 vCPU (Intel Xeon).", "phonopy, phonon dispersion from given force constants (8 atoms): 1 s on 1 vCPU (Intel Xeon).", "Together these used 16 vCPU-hours."]}}